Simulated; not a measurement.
{"formula": "Hf2ZrGaN", "space_group": "Cmcm", "property": "plasma frequency and Fermi velocity", "method": {"name": "r²SCAN", "program": "The DFT code and BoltzTraP2 26.3.1", "known_error": "In our tests on 28 metals, its plasma frequencies missed the measured ones by 13% in the median and were mostly too high, most of all in the magnets Fe and FeSn, at 1.7 and 2.6 times the measured."}, "notes": ["BoltzTraP2 interpolated the bands from 238 irreducible k-points. The sums over the Fermi surface are at 300 K, without spin–orbit coupling. The plasma frequency is Drude's, unscreened. All electrons are taken to have one mean free path λ, which isn't calculated. Correlations that make electrons heavier are left out."], "values": {"plasma_frequency_eV": 4.08, "rms_fermi_velocity_1e5_m_per_s": 4.72, "resistivity_times_mean_free_path_1e-16_ohm_m2": 14.7, "lowest_plasma_frequency_eV": 2.3, "highest_plasma_frequency_eV": 5.71, "resistivity_times_mean_free_path_along_best_axis_1e-16_ohm_m2": 7.99, "resistivity_times_mean_free_path_along_worst_axis_1e-16_ohm_m2": 40.7}, "structure": {"cell": {"a": 3.359, "b": 11.22, "c": 8.801}, "sites": [["Hf", "8f", 0, 0.3716, 0.0455], ["Zr", "4c", 0, 0.0499, 0.25], ["Ga", "4c", 0, 0.7496, 0.25], ["N", "4a", 0, 0, 0]], "relaxed_in": "r²SCAN", "starting_structure": "a calculated one, made by putting other elements into a structure from the Materials Project or the Crystallography Open Database and relaxing it with the learned potential PET-OMat"}, "ground_state": {"method": "r²SCAN", "program": "dft", "energy_above_hull_meV_per_atom": 5, "magnetic_order": "none"}, "notes_on_the_results": {"notes": ["The plasma frequency is 5.71 eV along a, 3.47 along c and 2.30 along b, with a root mean square of 4.08. On their own k-mesh, these sums have 0.48 states per eV and atom at the Fermi level.", "The resistivity times λ is 7.99 × 10⁻¹⁶ Ω m² along a, 18.4 along c and 40.7 along b, with a harmonic mean of 14.7."]}, "run_times": {"this_property": ["r²SCAN single point with band energies, 3 runs (10 atoms, 288 k-points): from 7 s (bands at 88 k-points) to 22 s (bands at 320 k-points) on 16 vCPUs (AMD EPYC), summing to 42 s.", "BoltzTraP2, band interpolation and Boltzmann transport, 2 runs (10 atoms, 7 bands): 3 s (88 irreducible k-points) and 3 s (238 irreducible k-points) on 4 vCPUs (AMD EPYC).", "Together these used 12 vCPU-minutes."]}}